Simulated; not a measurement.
{"formula": "MgZnO2", "space_group": "I-42d", "property": "Raman spectrum", "method": {"name": "harmonic modes at Γ, from force constants, Born charges and Raman tensors by perturbation theory in r²SCAN, with Placzek's formula for a powder's areas at 532 nm and 300 K, off resonance", "program": "The DFT code, with our own scripts for the modes, their symmetries and their areas", "known_error": "In our tests on 40 insulators, half of 110 measured Raman lines were met within 1.4%, and nine in ten within 7%; the line of largest area was the one that is measured strongest in 8 of 10 crystals (whose spectra we took from memory), and no efficiency was set against a measured one."}, "notes": ["Strongest means of largest area. Widths aren't calculated, and a narrow line may stand taller.", "Only a few kinds of bond are examined in naming a mode's motion, so it may also stretch others.", "The remaining notes are on the crystal's structure and ground state.", "The gap in r²SCAN is typically 20 to 30% too narrow, by our tests."], "caution": "Some of these results are doubtful; see the notes after them.", "values": {"lines_allowed_by_symmetry": 13, "strongest_line_cm-1": 441, "strongest_line_percent_of_area": 42, "strongest_line_efficiency_1e-9_per_cm_per_sr": 11, "total_efficiency_1e-9_per_cm_per_sr": 27, "lines": [{"frequency_cm-1": 155, "symmetry": "E", "area_percent_of_strongest": 13, "kinetic_energy_and_motion": "Zn 85%"}, {"frequency_cm-1": 187, "symmetry": "B1", "area_percent_of_strongest": "<1", "kinetic_energy_and_motion": "Zn 86%"}, {"frequency_cm-1": 208, "symmetry": "B2", "area_percent_of_strongest": 7, "kinetic_energy_and_motion": "Mg 41%, Zn 39%, O 21%"}, {"frequency_cm-1": 250, "symmetry": "E", "area_percent_of_strongest": 22, "kinetic_energy_and_motion": "Mg 45%, Zn 28%, O 27%"}, {"frequency_cm-1": 333, "symmetry": "E", "area_percent_of_strongest": 13, "kinetic_energy_and_motion": "Mg 54%, Zn 24%, O 22%"}, {"frequency_cm-1": 405, "symmetry": "B1", "area_percent_of_strongest": "<1", "kinetic_energy_and_motion": "Mg 69%, O 18%"}, {"frequency_cm-1": 441, "symmetry": "E", "area_percent_of_strongest": 100, "kinetic_energy_and_motion": "O 82%; stretches Zn–O"}, {"frequency_cm-1": 445, "symmetry": "B2", "area_percent_of_strongest": 46, "kinetic_energy_and_motion": "O 80%; stretches Zn–O"}, {"frequency_cm-1": 495, "symmetry": "E", "area_percent_of_strongest": 12, "kinetic_energy_and_motion": "O 67%, Mg 30%; stretches Mg–O and Zn–O"}, {"frequency_cm-1": 511, "symmetry": "A1", "area_percent_of_strongest": 4, "kinetic_energy_and_motion": "O 100%; stretches Zn–O and Mg–O"}, {"frequency_cm-1": 537, "symmetry": "B1", "area_percent_of_strongest": 6, "kinetic_energy_and_motion": "O 75%, Mg 24%; stretches Mg–O"}, {"frequency_cm-1": 538, "symmetry": "E", "area_percent_of_strongest": 10, "kinetic_energy_and_motion": "O 65%, Mg 35%; stretches Mg–O"}, {"frequency_cm-1": 553, "symmetry": "B2", "area_percent_of_strongest": 7, "kinetic_energy_and_motion": "O 73%, Mg 27%; stretches Mg–O"}], "optical_modes_by_where_symmetry_allows_them": {"Raman": "A1 + 3B1", "Raman and infrared": "3B2 + 6E", "neither Raman nor infrared": "2A2"}, "mean_electronic_permittivity": 3.43}, "structure": {"cell": {"a": 4.541, "c": 9.161}, "sites": [["Mg", "4a", 0, 0, 0], ["Zn", "4b", 0, 0, 0.5], ["O", "8d", 0.2472, 0.25, 0.125]], "relaxed_in": "r²SCAN", "starting_structure": "a calculated one from the Alexandria database"}, "ground_state": {"method": "r²SCAN", "program": "dft", "energy_above_hull_meV_per_atom": 69, "magnetic_order": "none"}, "notes_on_the_results": {"notes": ["With a least direct gap of only 2.57 eV in r²SCAN, the Raman strengths are rough, and in our test a gap of 1.2 eV gave ZnO the wrong strongest line. They grow fast as a gap narrows, so any error in the gap shows in them, and a laser of 2.33 eV that is near the real gap, or above it, gives other strengths, by resonance.", "Polar modes are given at their transverse frequencies, with only the Raman area that is scattered within about 15 cm⁻¹ of those. Their longitudinal and oblique waves scatter at other frequencies, up to 661 cm⁻¹, and are left out of the lines, the total and the shares.", "A separate calculation of its harmonic spectrum, by frozen waves, found no imaginary mode at its own wavevectors.", "The remaining notes are on the crystal's structure and ground state.", "Another structure of this formula, one from the Materials Project in space group R-3m, lies 19 meV per atom below the crystal."]}, "run_times": {"this_property": ["r²SCAN DFPT Γ-point phonons, permittivity and Born charges with their ground state (8 atoms, 147 k-points, further k-points of its own for the field's response): 16 s on 16 vCPUs (AMD EPYC).", "r²SCAN DFPT Raman tensors and χ⁽²⁾ with their ground state (8 atoms, 5×5×5 k-mesh, 7×7×7 k-mesh for the density and further k-points of its own for the field's response): 27 s on 16 vCPUs (AMD EPYC).", "Together these used 11 vCPU-minutes."]}}